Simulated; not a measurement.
{"formula": "ZnSiAs2", "space_group": "I-42d", "property": "relaxed structure and formation energy", "method": {"name": "r²SCAN", "program": "dft", "known_error": "On compounds other than oxides and halides in our tests, it missed measured formation enthalpies by 0.06 eV per atom and volumes by 1.6% on average. Its competing phases and elements may have used one too. Put on one zero, their energies agreed within 0.13 meV per atom in nine of ten, but about one magnetic run in fifty ended in another state."}, "notes": ["A learned potential took the relaxation's first steps, and DFT finished it. No distortion of lower symmetry was looked for, except any that an order of spins or orbitals brings, so the crystal may be unstable against one.", "The hull is built from a list of measured and predicted phases of these elements, in the same method. Most of those were relaxed by a learned potential and then loosely by DFT, which in a few left the potential's cell as it was.", "The formation energy is relative to hcp Zn, diamond Si and black As (not its usual form).", "The gap in r²SCAN is typically 20 to 30% too narrow, by our tests."], "structure": {"cell": {"a": 5.606, "c": 10.926}, "sites": [["Zn", "4a", 0, 0, 0], ["Si", "4b", 0, 0, 0.5], ["As", "8d", 0.2628, 0.25, 0.125]], "relaxed_in": "r²SCAN", "before_relaxation": {"source": "a calculated one from the Materials Project", "space_group": "I-42d", "cell": {"a": 5.607, "c": 10.939}, "sites": [["Zn", "4a", 0, 0, 0], ["Si", "4b", 0, 0, 0.5], ["As", "8d", 0.2628, 0.25, 0.125]]}}, "values": {"formation_energy_eV_per_atom": -0.279, "energy_above_hull_meV_per_atom": 0, "cohesive_energy_eV_per_atom": 3.25, "band_gap_eV": 1.43, "gap_is_direct": true, "least_direct_gap_eV": 1.43, "density_g_per_cm3": 4.71, "volume_Å3_per_atom": 21.46, "magnetic_order": "none", "dimensions_of_bonding": 3, "is_polar": false, "nearest_neighbours_Å": {"Si–As": 2.37, "Zn–As": 2.45}, "neighbours": {"Zn": "4 As at 2.45 Å [ZnAs₄ tetrahedron]", "Si": "4 As at 2.37 Å [SiAs₄ tetrahedron]", "As": "2 Si at 2.37 Å and 2 Zn at 2.45 Å"}, "shortest_distances_of_other_pairs_Å": {"Zn–Zn": 3.91, "Zn–Si": 3.91, "Si–Si": 3.91}, "lowest_mixture_of_other_formulas": [{"formula": "SiAs", "space_group": "Cmc2_1", "share_of_atoms": 0.5, "formation_energy_eV_per_atom": -0.124, "structure_is_by_analogy": true}, {"formula": "Zn3As2", "space_group": "I4_1/acd", "share_of_atoms": 0.312, "formation_energy_eV_per_atom": -0.221, "structure_is_from": "the Materials Project"}, {"formula": "ZnAs2", "space_group": "P2_1/c", "share_of_atoms": 0.188, "formation_energy_eV_per_atom": -0.223, "structure_is_from": "the Materials Project"}], "energy_above_that_mixture_meV_per_atom": -106}, "measured": ["The measured band gap is 1.74 eV, a pseudodirect gap, at an unstated temperature, taken here to be of the form with space group I-42d (quoted by Rashkeev et al., arXiv:cond-mat/9809378, 1998).", "The measured Debye temperature is 347 K, from the heat capacity (quoted by Toher et al., arXiv:1611.05714, 2016).", "The measured refractive index is 3.2, for light of 11 μm polarised along c, by refraction in a prism (quoted by Durvasula and Murarka, GACIAC HB-84-01, 1984).", "The measured refractive index is 3.173, for light of 11 μm polarised in the basal plane, by refraction in a prism (quoted by Durvasula and Murarka, GACIAC HB-84-01, 1984).", "A measured gap includes the effects of vibrations and of spin–orbit coupling, which usually narrow it, and an optical one is lower again by the exciton's binding. Where the gap is indirect, a value that isn't said to be direct or indirect may be the lowest direct gap.", "Measured: band gap 1.74 eV.", "Measured: band gap 1.7 eV.", "Measured: density 4.7 g/cm³ (chalcopyrite).", "Measured: formation enthalpy -92.9 kJ/mol.", "Measured: smallest direct gap 2.13 eV (chalcopyrite, 300 K, A transition, pseudodirect material).", "Measured: smallest direct gap 2.13 eV (300 K, A transition, electroreflectance)."], "notes_on_the_results": {"notes": ["Through its 4 As, Zn shares corners with 4 Zn (Zn–As–Zn 106°) and 8 Si. Through its 4 As, Si shares corners with 8 Zn and 4 Si (Si–As–Si 112°).", "Learned potentials relaxed some other structures of this formula and put them higher, and DFT didn't calculate them. The nearest is in space group R3m, and is estimated to lie about 95 meV per atom higher.", "The relaxed crystal is itself among the listed phases, one from the Materials Project, and the Materials Project or the COD lists a sample in its space group.", "No moments survive from a start with parallel spins.", "The band gap is direct, at Γ."]}, "run_times": {"relaxation_and_ground_state": ["r²SCAN single point, 2 runs (8 atoms): 17 s (75 k-points, spin-polarised) and 21 s (245 k-points) on 4 vCPUs (Intel Xeon).", "r²SCAN relaxation (8 atoms, 75 k-points, 5 steps): 6 s on 4 vCPUs (AMD EPYC 9R45).", "r²SCAN single point with band energies, 2 runs (8 atoms, 75 k-points): 6 s (bands at 38 k-points) and 6 s (bands at 21 k-points) on 4 vCPUs.", "Together these used 3.7 vCPU-minutes."]}}